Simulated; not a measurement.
{"formula": "CoOs(NH3)6(SCN)6", "space_group": "P-1", "property": "a calculation that gave no result", "of": {"calculation": "magnetocrystalline anisotropy", "settings": {"functional": "r2SCAN", "self-consistent": false}}, "method": {"name": "magnetocrystalline anisotropy, for the crystal as relaxed in r²SCAN+rVV10", "program": "dft"}, "notes": ["The remaining notes are on the crystal's structure and ground state.", "Without a U, the gap in r²SCAN+rVV10 of a compound with moments on an open d shell can be several times too narrow.", "The magnetic orders were compared without spin–orbit coupling, which is strong on Os, and can change which is lowest.", "r²SCAN+rVV10 can choose the wrong magnetic order, or give one to a crystal that really has none."], "caution": "The crystal's structure or ground state is in some doubt; see the notes after the results.", "structure": {"cell": {"a": 7.988, "b": 8.06, "c": 8.099, "alpha": 100.25, "beta": 96.59, "gamma": 98.47}, "sites": [["Co", "1a", 0, 0, 0], ["Os", "1h", 0.5, 0.5, 0.5], ["C", "2i", 0.1627, 0.6843, 0.4017], ["C", "2i", 0.3164, 0.5824, 0.8439], ["C", "2i", 0.4126, 0.1591, 0.6799], ["N", "2i", 0.0348, 0.911, 0.7671], ["N", "2i", 0.0869, 0.2293, 0.9661], ["N", "2i", 0.1259, 0.8154, 0.3818], ["N", "2i", 0.1809, 0.5893, 0.8831], ["N", "2i", 0.2312, 0.9658, 0.0776], ["N", "2i", 0.4097, 0.1213, 0.8126], ["H", "2i", 0.001, 0.7814, 0.7293], ["H", "2i", 0.0318, 0.0345, 0.3182], ["H", "2i", 0.0412, 0.3231, 0.0414], ["H", "2i", 0.0457, 0.24, 0.8448], ["H", "2i", 0.1604, 0.9406, 0.7527], ["H", "2i", 0.2169, 0.2601, 0.9835], ["H", "2i", 0.2415, 0.8399, 0.0437], ["H", "2i", 0.2665, 0.9973, 0.2057], ["H", "2i", 0.3219, 0.0319, 0.0232], ["S", "2i", 0.2, 0.4959, 0.4369], ["S", "2i", 0.4079, 0.2014, 0.4868], ["S", "2i", 0.487, 0.4213, 0.2031]], "relaxed_in": "r²SCAN+rVV10", "starting_structure": "a measured one from the Crystallography Open Database"}, "ground_state": {"method": "r²SCAN+rVV10", "program": "dft", "energy_above_hull_meV_per_atom": 148, "magnetic_order": "ferromagnetic", "kind_of_order_is_decided_in_this_method": false}, "notes_on_the_results": {"notes": ["The anisotropy is not settled, since second variation couldn't be solved, and self-consistent runs alone aren't made for an order of so low a symmetry. The finest k-mesh has 36 points, with a smearing of 0.05 eV.", "The remaining notes are on the crystal's structure and ground state.", "The crystal's relaxation began in space group R-3 with 44 atoms in the primitive cell, and didn't keep that symmetry.", "The magnetic order is undecided, since the lowest states are too close to rank with confidence. The spins lie 8.0 Å or more apart and hardly couple, so they would be paramagnetic at all but the lowest temperatures."]}, "run_times": {"this_calculation": ["r²SCAN single point with force-theorem magnetic anisotropy, stopped by an error (44 atoms, 36 k-points, spin-polarised): 2.5 min on 16 vCPUs (Intel Xeon).", "r²SCAN single point (44 atoms, 36 k-points, spin-polarised): 56 s on 16 vCPUs (Intel Xeon).", "pymatgen, Ewald sums of magnetic dipoles: 1 s on 4 vCPUs (AMD EPYC).", "Together these used 55 vCPU-minutes."]}}